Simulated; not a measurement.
{"formula": "Ti6Pd7Al16", "space_group": "Fm-3m", "property": "optical response and colour of a metal", "method": {"name": "r²SCAN", "program": "dft", "known_error": "In our tests on 21 metals, its reflectance near 633 nm missed the measured one by 4 percentage points in the median, but by 19 to 28 in copper, TiN and AuAl₂, and in an earlier test by 38 in VN."}, "notes": ["The spectrum is that of independent particles, without local fields or spin–orbit coupling. The free electrons' damping isn't calculated, but taken as 0.1 eV. The transitions between bands are smeared by 0.1 eV, and their lifetimes, which would smooth peaks and dips, are left out.", "A reflectance is a flat surface's at normal incidence, and the colour is that of its mirror reflection in daylight. They and ε are means over polarisations. The film is free-standing and has that mean ε, and the sunlight is AM1.5G. The sphere is far smaller than the wavelength, and a value for a range is a mean over photon energy. The dip is the lowest clear local minimum from 390 to 750 nm, and its place is only rough.", "The lowest plasmon is taken as the first energy at which ε₁ rises through zero with an ε₂ under 2, or under 5 if that zero is sharp. The strongest peak of energy loss can lie far higher. Over 8 eV ε₁ often grazes zero, so the plasmon can be many eV wide, and another zero could have counted. Its energy hasn't been tested against measurement."], "values": {"unscreened_plasma_energy_of_free_electrons_eV": 2.69, "lowest_plasmon_eV": 17.2, "interband_onset_eV": null, "reflectance_percent": {"450 nm": 50, "550 nm": 56, "633 nm": 56, "650 nm": 56}, "permittivity_at_633_nm": {"ε1": 2.7, "ε2": 26}, "dip_in_reflectance": {"wavelength_nm": 400, "reflectance_percent": 45}, "interband_ε2": {"0.5 eV": 43, "0.75 eV": 31, "1 eV": 33, "1.25 eV": 29, "1.5 eV": 27, "2 eV": 25, "3 eV": 14, "5 eV": 9.1}, "colour_CIELAB": {"L*": 79, "a*": 0, "b*": 6, "C*": 6}, "sunlight_absorbed_by_an_opaque_piece_percent": 45, "daylight_through_a_10_nm_film_percent": 21, "absorption_of_a_small_sphere_in_water_um2_per_um3": {"400 to 700 nm": 14, "700 to 1350 nm": 4.4}, "mean_interband_ε2_from_800_to_2500_nm": 32}, "structure": {"cell": {"a": 12.151}, "sites": [["Ti", "24e", 0.3252, 0, 0], ["Pd", "4a", 0, 0, 0], ["Pd", "24d", 0, 0.25, 0.25], ["Al", "32f", 0.1203, 0.1203, 0.1203], ["Al", "32f", 0.338, 0.338, 0.338]], "relaxed_in": "r²SCAN", "starting_structure": "a calculated one from the Materials Project"}, "ground_state": {"method": "r²SCAN", "program": "dft", "energy_above_hull_meV_per_atom": 16, "magnetic_order": "none"}, "notes_on_the_results": {"notes": ["The mean ε₁ first rises through zero at 0.66 eV, but with an ε₂ of 39 that is too damped to count as a plasmon. The lowest zero that is sharp, or has little loss, is the plasmon at 17.20 eV.", "The mean ε₂ of the transitions between bands is already over 1 at 0.3 eV, the lowest energy that is looked at, so no onset is given. A clear window, in which it stays under 1 just above the plasmon, is looked for only where the plasmon lies under 5 eV.", "The absorption of a small sphere of it in water has no strong, clear peak between 0.5 and 5 eV, but rises to 59 μm² per μm³ by 5 eV. The sphere's plasmon needs ε₁ near −3.5 and a small ε₂."]}, "run_times": {"this_property": ["r²SCAN single point with independent-particle optics (29 atoms, 5×5×5 k-mesh, 200 empty bands): 20 min on 4 vCPUs (AMD EPYC)."]}}